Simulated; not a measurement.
{"material": "amorphous SiO₂/largely crystalline HfO₂ with an oxide layer of 50% Al and 50% Ba", "family": "dipole layers between amorphous silica and largely crystalline hafnia", "design": {"dopant": "Ba", "codopant": "Al", "share": 50}, "added_cations_1e14_per_cm2": {"Al": 3.63, "Ba": 3.63}, "method": "Learned potentials made this structure. NEP89 quenched the two films, and PET-MAD relaxed them, and then, with every mass set to 25 u, melted the middle of the stack at 5000 K, held it at 3200 K for 4.5 ps, cooled it to 1400 K in 9 ps and then to 100 K, and relaxed it. r²SCAN at 500 eV (PAW, Γ point, dipole correction) then relaxed it for up to 12 steps, towards 0.12 eV/Å. Atoms tagged 0 stayed where the potentials put them, and those tagged 2 moved as one body. The undoped stacks' and crystalline oxides' values were calculated beforehand in the DFT code, with the same PAW files. A threshold shift is the vacuum step of a blank, which is the same stack with a layer of HfO₂, less this stack's.", "check_against_measurements": "This method missed its check: for six elements, differences between mean shifts were 0.32 V off, where 0.25 was allowed and predicting no change gives 0.44. That supports a large change's direction, and not its size. The other quantities are unchecked. Measured with Al alone, in other stacks: +40 mV for each 10¹⁴/cm² (Suarez-Segovia et al., IEEE Electron Device Letters), and +0.12 V for 0.56 nm of its oxide (Zheng et al., IEEE Transactions on Electron Devices, 2022). No measured shift was compared for Ba.", "limits": "There is no silicon channel, gate metal or fixed charge, and the layer was put at the interface by hand. The potentials have no explicit long-range electrostatics. PET-MAD's energies favour large dipoles more than r²SCAN's do, so it probably exaggerates differences between layers. The slab's free faces can set its gap. The melt's height is fixed by an assumed volume for each oxide, which the added thickness mostly repeats.", "note": "This is one small glass. Its step scatters from glass to glass by 0.6 to 1.2 V, depending on the layer, so only the mean of many is a prediction. A state's shares are as the DFT code divides it among the atoms, and another division would give other shares.", "zero_of_the_shifts": "The blank only adds HfO₂ to HfO₂, which should shift nothing, yet its vacuum step lies 0.26 ± 0.05 V from that of the stack with no layer, for an unknown cause. So the zero of these shifts is unsure by about that much, and those from the blank were mostly more negative than the measured ones.", "threshold_shift_of_all_cells_V": {"mean": -0.695, "standard_error": 0.081, "cells": 128, "mean_from_the_stack_with_no_layer": -0.43}, "r2SCAN": {"vacuum_step_hafnia_less_silica_eV": -1.159, "slab_gap_eV": 4.13, "highest_filled_state_shares": {"O": 0.95, "Si": 0.0, "Hf": 0.03, "Ba": 0.0, "Al": 0.01}, "lowest_empty_state_shares": {"O": 0.5, "Si": 0.0, "Hf": 0.46, "Ba": 0.03, "Al": 0.01}, "threshold_shift_V": 0.068, "largest_force_left_eV_per_angstrom": 0.064, "dopants": {"Al": {"effective_coordination_number": 3.96, "oxygen_bond_angstrom": 1.765, "share_of_its_oxygens_on_Si": 0.31, "share_of_its_oxygens_on_Hf": 0.69}, "Ba": {"effective_coordination_number": 6.38, "oxygen_bond_angstrom": 2.754, "share_of_its_oxygens_on_Si": 0.44, "share_of_its_oxygens_on_Hf": 0.67}}, "Si_O_Si_bridges": 43, "oxygens_on_one_Si": 10, "O_O_bonds": 0}, "structure_from_the_learned_potentials": {"cell_angstrom": [10.5, 10.5, 29.0], "elements": "O O O Si O O Si Si O O O O O O Si O O Si Si O O O Si O O Si Si Si Si O O O Si Si O O O O O O O O O Si O Si O O O O O O Si Si Si O Si O Si O Si O O Si O Si Si O O O O O O O Hf Hf O O O Hf O O O Hf O Hf Hf O O O O Hf O Hf O O Hf O Hf O Hf O O Hf O Hf O O O O O O Hf O O O O Hf Hf Hf O O O O O Hf O Hf O O O Hf Hf Hf O O Hf O Hf O O O O O O Ba O O Ba Al O O Ba O O Al O Ba O Al O Al", "tags": "010101000100110001111001111100000010100001110011001100111000000011110011212111122111122221111111211112222122122221112211222111121211211221221121111111111111111111", "positions_angstrom": [[1.491, 1.993, 8.736], [2.524, 3.943, 10.345], [9.067, 2.102, 5.23], [6.604, 8.991, 10.702], [9.126, 8.83, 7.388], [4.064, 5.523, 15.047], [10.117, 4.784, 8.112], [3.852, 3.66, 6.399], [1.049, 8.034, 7.455], [5.267, 8.611, 9.928], [8.272, 7.332, 5.388], [5.706, 0.946, 7.957], [7.229, 2.105, 9.799], [0.286, 10.19, 8.73], [5.2, 6.271, 7.014], [8.322, 10.027, 5.193], [3.523, 3.583, 7.959], [0.555, 0.984, 9.585], [2.16, 3.778, 11.91], [0.536, 3.976, 12.096], [7.589, 7.703, 10.735], [2.605, 4.09, 5.487], [10.39, 8.672, 8.391], [3.509, 10.141, 11.967], [9.6, 6.223, 11.744], [8.464, 2.285, 10.858], [6.217, 9.586, 13.873], [9.875, 4.742, 11.215], [1.323, 4.971, 5.862], [8.034, 4.657, 5.584], [4.728, 7.453, 6.008], [4.507, 6.543, 8.461], [7.152, 0.854, 8.708], [3.943, 8.838, 6.304], [2.9, 7.83, 10.338], [4.949, 4.838, 6.31], [10.313, 4.783, 9.676], [9.481, 3.463, 7.408], [6.614, 1.457, 5.512], [8.233, 0.871, 7.489], [0.058, 4.29, 5.122], [7.33, 10.099, 9.723], [2.73, 2.279, 12.365], [3.993, 7.944, 9.171], [1.112, 4.947, 7.49], [1.286, 8.006, 5.842], [9.742, 1.764, 10.062], [3.648, 1.648, 10.077], [4.82, 10.1, 5.877], [6.773, 6.34, 7.275], [8.525, 3.864, 11.242], [10.051, 7.873, 9.744], [9.26, 3.594, 5.791], [5.319, 1.043, 6.367], [2.831, 2.812, 9.196], [5.42, 4.854, 12.814], [2.835, 0.927, 11.351], [9.29, 6.03, 7.473], [9.034, 8.709, 5.764], [0.013, 8.662, 5.114], [8.076, 6.075, 6.391], [2.578, 8.879, 5.454], [1.52, 6.485, 5.365], [8.101, 0.973, 5.867], [2.768, 4.862, 12.939], [4.213, 5.687, 13.382], [9.169, 7.671, 11.097], [4.089, 7.243, 12.976], [3.565, 8.89, 7.883], [4.25, 2.17, 5.971], [6.3, 9.549, 12.219], [7.272, 0.226, 14.394], [6.947, 5.407, 23.18], [9.784, 10.396, 17.599], [4.235, 5.644, 23.279], [4.88, 4.228, 16.516], [6.257, 3.235, 17.459], [1.892, 1.738, 15.174], [6.665, 10.336, 19.617], [4.352, 1.741, 23.319], [8.259, 0.292, 23.321], [1.014, 10.366, 19.831], [8.834, 2.585, 18.377], [8.738, 7.443, 19.827], [1.971, 8.704, 17.957], [7.017, 7.334, 22.493], [1.453, 3.6, 21.71], [5.314, 7.357, 23.712], [0.033, 3.524, 23.299], [6.364, 8.712, 17.206], [8.806, 7.972, 17.885], [3.739, 1.138, 15.521], [9.194, 2.052, 15.349], [0.024, 8.801, 13.875], [8.544, 1.249, 20.905], [10.184, 0.244, 13.973], [9.61, 9.114, 23.115], [9.286, 5.532, 18.901], [4.509, 6.492, 19.646], [7.166, 5.63, 16.675], [9.98, 1.16, 19.271], [8.076, 8.092, 23.886], [8.362, 6.217, 21.348], [9.225, 5.144, 22.873], [5.742, 1.99, 21.886], [2.987, 9.993, 19.069], [2.766, 2.15, 22.237], [4.945, 5.431, 21.465], [0.231, 7.434, 19.975], [2.381, 5.056, 22.716], [3.03, 0.033, 23.478], [8.534, 9.047, 21.404], [6.437, 3.912, 21.731], [0.943, 6.318, 17.23], [3.321, 9.592, 21.121], [3.216, 3.274, 17.091], [10.308, 6.804, 23.359], [4.225, 8.97, 22.949], [0.251, 0.933, 16.011], [7.616, 7.495, 16.222], [4.682, 3.691, 23.794], [5.543, 0.051, 23.439], [8.07, 3.331, 22.778], [3.122, 1.437, 19.518], [2.574, 6.421, 20.222], [0.818, 5.699, 19.117], [6.845, 4.251, 19.914], [9.436, 1.836, 22.656], [1.002, 9.481, 15.686], [0.257, 0.386, 23.266], [6.623, 7.231, 19.612], [7.814, 4.261, 18.235], [6.879, 0.151, 21.813], [0.22, 8.355, 17.181], [1.653, 8.247, 13.064], [2.928, 7.384, 23.175], [1.739, 0.254, 21.746], [4.425, 5.647, 17.941], [1.345, 6.861, 21.967], [5.85, 8.805, 21.546], [0.39, 1.955, 21.104], [0.165, 5.162, 21.295], [0.887, 8.83, 22.082], [4.388, 8.399, 18.997], [0.875, 1.946, 17.799], [1.365, 4.395, 15.361], [1.319, 0.578, 10.944], [6.592, 8.168, 14.573], [5.624, 2.52, 12.52], [3.06, 8.357, 12.03], [4.964, 2.613, 15.127], [9.393, 8.754, 12.238], [7.054, 0.884, 17.128], [8.198, 1.632, 12.3], [3.857, 0.177, 17.2], [2.377, 2.611, 18.51], [4.768, 10.17, 14.463], [3.861, 8.042, 16.111], [1.742, 3.896, 19.595], [8.694, 1.126, 13.902], [9.54, 7.748, 15.384], [6.106, 8.838, 18.976]]}, "structure_after_r2SCAN": {"cell_angstrom": [10.5, 10.5, 29.0], "elements": "O O O Si O O Si Si O O O O O O Si O O Si Si O O O Si O O Si Si Si Si O O O Si Si O O O O O O O O O Si O Si O O O O O O Si Si Si O Si O Si O Si O O Si O Si Si O O O O O O O Hf Hf O O O Hf O O O Hf O Hf Hf O O O O Hf O Hf O O Hf O Hf O Hf O O Hf O Hf O O O O O O Hf O O O O Hf Hf Hf O O O O O Hf O Hf O O O Hf Hf Hf O O Hf O Hf O O O O O O Ba O O Ba Al O O Ba O O Al O Ba O Al O Al", "tags": "010101000100110001111001111100000010100001110011001100111000000011110011212111122111122221111111211112222122122221112211222111121211211221221121111111111111111111", "positions_angstrom": [[1.491, 1.993, 8.736], [2.508, 3.995, 10.269], [9.067, 2.102, 5.23], [6.629, 8.993, 10.643], [9.126, 8.83, 7.388], [4.237, 5.604, 14.837], [10.117, 4.784, 8.112], [3.852, 3.66, 6.399], [1.049, 8.034, 7.455], [5.266, 8.645, 9.901], [8.272, 7.332, 5.388], [5.706, 0.946, 7.957], [7.23, 2.123, 9.768], [0.287, 10.18, 8.759], [5.2, 6.271, 7.014], [8.322, 10.027, 5.193], [3.523, 3.583, 7.959], [0.556, 0.992, 9.584], [2.179, 3.868, 11.837], [0.56, 4.052, 12.083], [7.568, 7.674, 10.665], [2.605, 4.09, 5.487], [10.39, 8.672, 8.391], [3.488, 10.191, 11.966], [9.566, 6.256, 11.746], [8.484, 2.316, 10.806], [6.416, 9.66, 13.761], [9.87, 4.784, 11.21], [1.323, 4.971, 5.862], [8.034, 4.657, 5.584], [4.728, 7.453, 6.008], [4.507, 6.543, 8.461], [7.152, 0.854, 8.708], [3.943, 8.838, 6.304], [2.884, 7.853, 10.279], [4.949, 4.838, 6.31], [10.308, 4.805, 9.673], [9.481, 3.463, 7.408], [6.614, 1.457, 5.512], [8.233, 0.871, 7.489], [0.058, 4.29, 5.122], [7.37, 10.085, 9.669], [2.732, 2.377, 12.311], [4.004, 7.949, 9.152], [1.112, 4.947, 7.49], [1.286, 8.006, 5.842], [9.748, 1.814, 9.992], [3.646, 1.675, 10.072], [4.82, 10.1, 5.877], [6.773, 6.34, 7.275], [8.53, 3.889, 11.215], [10.05, 7.824, 9.703], [9.26, 3.594, 5.791], [5.319, 1.043, 6.367], [2.822, 2.819, 9.182], [5.477, 4.992, 12.503], [2.82, 0.985, 11.362], [9.29, 6.03, 7.473], [9.034, 8.709, 5.764], [0.013, 8.662, 5.114], [8.076, 6.075, 6.391], [2.578, 8.879, 5.454], [1.52, 6.485, 5.365], [8.101, 0.973, 5.867], [2.839, 4.986, 12.788], [4.315, 5.796, 13.184], [9.143, 7.68, 11.043], [4.172, 7.37, 12.863], [3.565, 8.89, 7.883], [4.25, 2.17, 5.971], [6.381, 9.644, 12.116], [7.65, 0.074, 14.315], [7.22, 5.452, 22.889], [10.039, 10.427, 17.356], [4.508, 5.689, 22.989], [5.274, 4.351, 16.229], [6.543, 3.219, 17.187], [2.164, 1.764, 14.968], [6.912, 10.364, 19.343], [4.625, 1.786, 23.029], [8.532, 0.338, 23.031], [1.257, 10.385, 19.56], [9.13, 2.626, 18.12], [8.979, 7.479, 19.532], [2.19, 8.767, 17.653], [7.29, 7.38, 22.203], [1.726, 3.645, 21.42], [5.587, 7.402, 23.422], [0.306, 3.57, 23.008], [6.556, 8.729, 16.973], [8.979, 8.002, 17.599], [4.018, 1.394, 15.459], [9.441, 2.102, 15.168], [0.093, 8.869, 13.67], [8.813, 1.289, 20.62], [10.432, 0.35, 13.708], [9.883, 9.16, 22.824], [9.54, 5.564, 18.579], [4.745, 6.514, 19.368], [7.234, 5.621, 16.372], [10.261, 1.193, 19.02], [8.349, 8.138, 23.596], [8.635, 6.262, 21.058], [9.498, 5.189, 22.583], [6.016, 2.036, 21.596], [3.223, 10.009, 18.801], [3.039, 2.196, 21.947], [5.219, 5.476, 21.174], [0.466, 7.508, 19.603], [2.654, 5.102, 22.426], [3.303, 0.078, 23.188], [8.808, 9.093, 21.114], [6.71, 3.958, 21.441], [1.173, 6.357, 16.941], [3.578, 9.605, 20.844], [3.628, 3.16, 16.836], [10.582, 6.849, 23.069], [4.498, 9.016, 22.658], [0.509, 0.962, 15.766], [7.757, 7.509, 15.963], [4.956, 3.737, 23.504], [5.816, 0.097, 23.149], [8.343, 3.376, 22.487], [3.339, 1.452, 19.334], [2.81, 6.471, 19.949], [1.069, 5.741, 18.833], [7.143, 4.273, 19.63], [9.71, 1.881, 22.366], [1.155, 9.491, 15.417], [0.531, 0.432, 22.976], [6.855, 7.251, 19.354], [8.084, 4.256, 17.95], [7.152, 0.196, 21.523], [0.414, 8.387, 16.937], [1.64, 8.143, 12.866], [3.202, 7.43, 22.884], [2.012, 0.3, 21.455], [4.611, 5.625, 17.698], [1.618, 6.907, 21.677], [6.123, 8.85, 21.256], [0.662, 2.012, 20.814], [0.436, 5.214, 20.988], [1.16, 8.876, 21.792], [4.611, 8.413, 18.729], [1.175, 1.982, 17.541], [1.634, 4.449, 15.2], [1.307, 0.631, 10.956], [6.66, 8.169, 14.372], [5.651, 2.647, 12.246], [3.082, 8.408, 11.937], [5.236, 2.823, 14.799], [9.367, 8.846, 12.094], [7.322, 0.861, 16.941], [8.219, 1.643, 12.228], [4.115, 0.23, 17.021], [2.681, 2.629, 18.268], [5.066, 10.397, 14.366], [4.054, 8.184, 15.827], [2.04, 3.954, 19.288], [8.901, 1.162, 13.757], [9.654, 7.777, 15.134], [6.324, 8.858, 18.744]]}, "run_times": ["melt and quench of 2 cells with the learned potential PET-MAD, 64 runs (162 atoms): 2,515 to 5,271 s each on 4 vCPUs (AMD EPYC, Intel Xeon).", "r²SCAN relaxation, 128 runs (162 atoms): 84 to 915 s each on 16 vCPUs (AMD EPYC, Intel Xeon).", "HSE06 single point, 4 runs (162 atoms): 379 to 1,149 s each on 16 vCPUs (AMD EPYC, Intel Xeon)."]}